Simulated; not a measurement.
{"formula": "Sr3Sc2O5Cl2", "space_group": "I4/mmm", "property": "electric field gradients and quadrupole couplings", "method": {"name": "r²SCAN", "program": "dft", "known_error": "In our tests on 74 crystals, 83 quadrupole couplings of various elements lay typically 10% from the measured ones, and within 25% four times in five, though small ones can be far off."}, "notes": ["The gradients are for atoms at rest. Vzz is the tensor's principal value of largest size. A coupling is the size of eQVzz/h, for the isotope's tabulated quadrupole moment Q (Stone, IAEA, INDC(NDS)-0833, 2021). A site's number counts its element's sites in the structure's order.", "The remaining notes are on the crystal's structure and ground state.", "The gap in r²SCAN is typically 20 to 30% too narrow, by our tests."], "values": {"sites": {"Sr1": {"Vzz_1e21_V_per_m2": 0.76, "asymmetry": 0.0, "isotope": "87Sr", "quadrupole_coupling_size_MHz": 5.61, "highest_NQR_line_MHz": 0.935}, "Sr2": {"Vzz_1e21_V_per_m2": 0.65, "asymmetry": 0.0, "isotope": "87Sr", "quadrupole_coupling_size_MHz": 4.78, "highest_NQR_line_MHz": 0.796}, "Sc": {"Vzz_1e21_V_per_m2": 5.9, "asymmetry": 0.0, "isotope": "45Sc", "quadrupole_coupling_size_MHz": 31.4, "highest_NQR_line_MHz": 6.72}, "O1": {"Vzz_1e21_V_per_m2": -2.08, "asymmetry": 0.0, "isotope": "17O", "quadrupole_coupling_size_MHz": 1.29, "highest_NQR_line_MHz": 0.386}, "O2": {"Vzz_1e21_V_per_m2": 1.85, "asymmetry": 0.61, "isotope": "17O", "quadrupole_coupling_size_MHz": 1.14, "highest_NQR_line_MHz": 0.323}, "Cl": {"Vzz_1e21_V_per_m2": 1.15, "asymmetry": 0.0, "Vzz_axis": "along c (along its bonds to Sc and Sr)", "isotope": "35Cl", "quadrupole_coupling_size_MHz": 2.28, "highest_NQR_line_MHz": 1.14}}}, "structure": {"cell": {"a": 4.109, "c": 23.638}, "sites": [["Sr", "2a", 0, 0, 0], ["Sr", "4e", 0, 0, 0.1585], ["Sc", "4e", 0, 0, 0.4167], ["O", "2b", 0, 0, 0.5], ["O", "8g", 0, 0.5, 0.0942], ["Cl", "4e", 0, 0, 0.2948]], "relaxed_in": "r²SCAN", "starting_structure": "a calculated one, made by putting other elements into a structure from the Materials Project or the Crystallography Open Database and relaxing it with the learned potential PET-OMat"}, "ground_state": {"method": "r²SCAN", "program": "dft", "energy_above_hull_meV_per_atom": 0, "magnetic_order": "none"}, "notes_on_the_results": {"notes": ["By Löwdin's projections, Cl's p orbital along the axis of Vzz holds 1.81 electrons, and the two across it 1.83 each on average. These counts move charge from anions to cations, so they compare only between sites with like neighbours, and to about 0.03 electron. In our tests an imbalance of under 0.2 electron followed the gradient poorly."]}, "run_times": {"this_property": ["r²SCAN single point with electric field gradients (12 atoms, 243 k-points): 13 s on 4 vCPUs (Intel Xeon).", "r²SCAN single point (12 atoms, 243 k-points): 9 s on 4 vCPUs (AMD EPYC).", "Together these used 88 vCPU-seconds."]}}